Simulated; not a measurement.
{"formula": "AgInSiSe4", "space_group": "I-4", "property": "surface energy and band edges", "of": {"face": "(1 0 1)", "terminations": ["Se, with In at 0.65 Å beneath it as cut", "Ag, with Se at 0.89 Å beneath it as cut"]}, "method": {"name": "r²SCAN+rVV10 on a slab", "program": "dft"}, "notes": ["The cut breaks 5.7 Ag–Se (2.66 Å) and 2.9 In–Se (2.61 Å) bonds per nm², for the two new faces together.", "The slab's two sides differ, so its energy and stress are their means, and any pair of numbers is in the order of the terminations.", "The slab is bare and stoichiometric. A learned potential (PET-OMat) chose its cut.", "The remaining notes are on the crystal's structure and ground state.", "r²SCAN+rVV10 puts Cu's and Ag's filled d levels too high, so such a compound's gap is typically 0.6 to 1.1 eV too narrow, and can close."], "caution": "Some of these results are doubtful; see the notes after them.", "values": {"mean_surface_energy_J_per_m2": null, "ionisation_energy_eV": null, "electron_affinity_eV": null}, "structure": {"cell": {"a": 5.755, "c": 10.716}, "sites": [["Ag", "2a", 0, 0, 0], ["In", "2c", 0, 0.5, 0.25], ["Si", "2b", 0, 0, 0.5], ["Se", "8g", 0.1952, 0.2497, 0.6287]], "relaxed_in": "r²SCAN+rVV10", "starting_structure": "a calculated one, made by putting other elements into a structure from the Materials Project or the Crystallography Open Database and relaxing it with the learned potential PET-OMat", "slab": {"atoms": 28, "thickness_A": 20.3, "surface_cell": {"a": 5.75, "b": 6.73, "gamma": 115.3}}}, "ground_state": {"method": "r²SCAN+rVV10", "program": "dft", "energy_above_hull_meV_per_atom": 0, "magnetic_order": "none"}, "notes_on_the_results": {"notes": ["As cut, the slab has an electric field inside, from a polar cut or from charge that passes between its sides, and it wasn't relaxed. Another termination of this face needn't have one. Such a field tilts a slab's levels, and makes its energy depend on its thickness. So its figures are unreliable, and none is given as a value."], "on_the_method": {"known_error": "None applies, since it gives no value."}}, "run_times": {"this_property": ["The learned potential PET-OMat, first guess at the structure, which DFT may not use (7 atoms): 7 s on 4 vCPUs (Intel Xeon).", "The learned potential PET-OMat, screening and relaxations of candidate slabs, 4 runs (at most 128 atoms): from 93 s (1 face) to 4.5 min (14 faces) on 16 vCPUs, summing to 9.3 min.", "r²SCAN+rVV10 single point, 25 runs: from 12 s (14 atoms, 112 k-points) to 7.3 min (84 atoms, 45 k-points, cell with vacuum) on 16 vCPUs (AMD EPYC), summing to 45 min.", "r²SCAN+rVV10 single point, 5 runs: from 10 s (7 atoms, 54 k-points) to 31 s (14 atoms, 45 k-points) on 4 vCPUs, summing to 99 s.", "r²SCAN+rVV10 relaxation in a fixed cell, 5 runs (cell with vacuum): from 35 s (42 atoms, 4 k-points, 6 steps) to 8.0 min (84 atoms, 18 k-points, 10 steps) on 16 vCPUs (AMD EPYC), summing to 16 min.", "r²SCAN+rVV10 single point with band energies, 2 runs (cell with vacuum): 2.1 min (56 atoms, 16 k-points, bands at 20 k-points) and 12 min (84 atoms, 45 k-points, bands at 17 k-points) on 16 vCPUs (AMD EPYC).", "r²SCAN+rVV10 single point with band energies (7 atoms, 4×4×4 k-mesh, bands at 1 k-point): 7 s on 4 vCPUs (AMD EPYC).", "HSE06 single point with band energies (7 atoms, 4×4×4 k-mesh, bands at 1 k-point): 17 s on 16 vCPUs (AMD EPYC).", "HSE06 single point, 2 runs (cell with vacuum): 83 s (42 atoms, 4 k-points) and 8.0 min (56 atoms, 6 k-points) on 16 vCPUs (AMD EPYC).", "r²SCAN+rVV10 single point (7 atoms, 72 k-points): 8 s on 4 vCPUs (AMD EPYC 9R45).", "Together these used 25 vCPU-hours.", "These runs were for 6 cuts of its faces together."]}}